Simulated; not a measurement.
{"formula": "NiPt2Au", "space_group": "P4mm", "property": "magnetic ground state among collinear orders", "method": {"name": "r²SCAN", "program": "dft", "known_error": "On metals of V to Ni other than oxides and halides in our tests, it told rightly whether a magnet has a net moment or is an antiferromagnet in 82 of 96, made strong magnets' net moments 14% too large on average, and gave moments to 13 of 22 that have no magnetic order. Its competing phases and elements may have used any of our builds. Put on one zero, their energies agreed within 0.13 meV per atom in nine of ten, but about one magnetic run in fifty ended in another state."}, "notes": ["The moments are spins alone, and a site's is that within a sphere whose radius is about 0.4 of its atom's shortest bond.", "A label such as Pt1 counts that element's sites, in the structure's order.", "The values with spin–orbit coupling rest on a further run, with no atom moved and the spins started along c. All the others leave it out.", "Moments that are too large can reverse the polarisation's sign, as they do in iron.", "In our tests r²SCAN made most magnetic metals' net moments too large, a few by over half. A weak moment can be several times too large, and even a large one may not be real."], "caution": "Some of these results are doubtful; see the notes after them.", "values": {"magnetic_order": "ferromagnetic", "kind_of_order_is_decided_in_this_method": false, "net_moment_μB_per_formula_unit": 1.44, "magnetisation_T": 0.28, "site_moments_μB": {"Ni": 0.98, "Pt1": 0.16, "Pt2": 0.36}, "spin_polarisation_at_fermi_level_percent": -50, "with_spin_orbit": {"sizes_of_spin_moments_μB": {"Ni": 0.93, "Pt": {"from": 0.15, "to": 0.33}}, "net_spin_moment_μB_per_formula_unit": 1.36}, "without_it_on_the_same_k_points": {"sizes_of_spin_moments_μB": {"Ni": 0.98, "Pt": {"from": 0.18, "to": 0.37}}, "net_spin_moment_μB_per_formula_unit": 1.47}, "list_of_orders": [{"order": "parallel spins", "energy_meV_per_magnetic_atom": 0}, {"order": "spins opposed in none of the Ni–Ni pairs at 2.79 Å, none at 3.95 Å and all of the Ni–Pt2 pairs at 6.22 Å", "energy_meV_per_magnetic_atom": 5.2}, {"order": "spins opposed in 1/4 of the Ni–Ni pairs at 2.79 Å, half at 3.95 Å and all of the Ni–Pt2 pairs at 6.22 Å (0.3 μB on only half of the Pt)", "energy_meV_per_magnetic_atom": 44}]}, "structure": {"cell": {"a": 2.782, "c": 7.604}, "sites": [["Ni", "1a", 0, 0, 0], ["Pt", "1a", 0, 0, 0.4815], ["Pt", "1b", 0.5, 0.5, 0.218], ["Au", "1b", 0.5, 0.5, 0.7598]], "relaxed_in": "r²SCAN", "starting_structure": "a calculated one from the Alexandria database"}, "ground_state": {"method": "r²SCAN", "program": "dft", "energy_above_hull_meV_per_atom": 83}, "notes_on_the_results": {"notes": ["By their coarse meshes of k-points, the list's energies can be several meV off.", "The polarisation is averaged over about 0.1 eV, and is negative since it favours the minority spin.", "The magnetic order is undecided, since the lowest states are too close to rank with confidence. One of them has opposed spins and no net moment, and the values are for another.", "This is the lowest state found from 11 collinear starts. The list's distances and energies, per Ni, are from rougher runs with fewer k-points, on the structure relaxed from parallel spins. With the two compared states relaxed and with the full k-points, the best other state lies 3.7 meV per Ni higher. The list leaves out further states, from +66 up."]}}